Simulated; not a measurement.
{"formula": "Zn(NO3)2·2H2O", "space_group": "P2_1/c", "property": "refractive index and optical absorption", "method": {"name": "r²SCAN+rVV10 by independent particles, moved to HSE06's gap, without excitons, local fields, phonons or spin–orbit coupling", "program": "dft", "known_error": "In our tests on 54 crystals with direct gaps over 1.2 eV, it missed the refractive index measured below the gap by 3% on average, while Abbe numbers were about a quarter too high, and absorption near the edge was often only half the measured."}, "notes": ["Local fields would lower the index and the absorption most for light polarised perpendicular to its layers. In our tests on four layered semiconductors, that index less the one within the layers was 0.2 to 0.6 too high, so a large birefringence may be half the real one, and a small one many times too small or of the wrong sign.", "The nitrate ion also absorbs light near 4.1 eV, by an excitation within the ion, which a band gap leaves out (in water at 303 nm: Holliman et al., 2017, Sci. Rep. 7, 11105).", "The remaining notes are on the crystal's structure and ground state.", "The gap in r²SCAN+rVV10 is typically 20 to 30% too narrow, by our tests."], "values": {"refractive_index_at_long_wavelengths": 1.64, "electronic_permittivity": 2.68, "refractive_index_at_589_nm": 1.66, "refractive_index_at_589_nm_by_polarisation": {"along b": 1.54, "nearly perpendicular to the ab plane": 1.66, "at 3° from a": 1.77}, "birefringence_at_long_wavelengths": 0.212, "birefringence_at_589_nm": 0.225, "abbe_number": 45, "onset_of_direct_absorption_at_1_per_μm_eV": 5.71, "onset_above_band_gap_eV": 0.29, "onset_of_direct_absorption_at_10_per_μm_eV": 6.53, "direct_absorption_at_589_nm_per_μm": 0, "efficiency_of_an_ideal_solar_cell_0.5_μm_thick_by_direct_absorption_percent": 0.0}, "structure": {"cell": {"a": 5.575, "b": 5.9, "c": 8.422, "beta": 90.69}, "sites": [["Zn", "2a", 0, 0, 0], ["N", "4e", 0.2541, 0.148, 0.3021], ["H", "4e", 0.2054, 0.6665, 0.1079], ["H", "4e", 0.4119, 0.7197, 0.5165], ["O", "4e", 0.0485, 0.111, 0.2423], ["O", "4e", 0.2406, 0.7551, 0.5092], ["O", "4e", 0.266, 0.2365, 0.93], ["O", "4e", 0.4366, 0.0765, 0.2416]], "relaxed_in": "r²SCAN+rVV10", "starting_structure": "a calculated one from the Alexandria database"}, "ground_state": {"method": "r²SCAN+rVV10", "program": "dft", "energy_above_hull_meV_per_atom": 0, "magnetic_order": "none"}, "notes_on_the_results": {"notes": ["Every transition is moved up by 1.56 eV, which makes the least direct gap 5.45 eV, as in HSE06. The band gap in HSE06 is 5.42 eV, and without phonons nothing is absorbed between the two.", "The transition across r²SCAN+rVV10's least direct gap, at Γ, is forbidden or nearly so: its Kane energy 2|p|²/m is under 0.01 eV. The first transition at that point whose mean Kane energy is 1 eV or more lies 1.21 eV higher.", "Some polarisation reaches 1 per μm at 5.64 eV, and at 5.83 eV all of them do, a spread of 0.19 eV. The first polarisation lies along b and the last nearly perpendicular to the ab plane, 90° apart.", "Up to 12 eV, the mean ε₂, smoothed by 0.1 eV, has a peak of 5.7 at 7.1 eV.", "The onsets share the error of HSE06's gap. In our tests on crystals other than halides to which it gave 4 to 6 eV, HSE06 missed 14 measured band gaps by 0.4 eV on average, nearly always too narrow, and 28 edges of absorption by as much, either way."]}, "run_times": {"this_property": ["HSE06 single point with band energies (30 atoms, 24 k-points, bands at 5 k-points): 32 s on 16 vCPUs (Intel Xeon).", "r²SCAN+rVV10 single point with independent-particle optics (30 atoms, 75 k-points, 144 bands, k·p interpolation between the k-points): 33 s on 16 vCPUs (Intel Xeon).", "r²SCAN+rVV10 single point with independent-particle optics (30 atoms, 75 k-points, 1 k-point for the optics, 45 empty bands): 16 s on 16 vCPUs (Intel Xeon).", "Together these used 22 vCPU-minutes."]}}